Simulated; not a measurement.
{"formula": "GeO2", "space_group": "I-42d", "property": "band gap under pressure", "method": {"name": "r²SCAN, from cells of slightly less and more volume with the shape and atoms relaxed, at 0 K", "program": "dft", "known_error": "In our tests of r²SCAN on nine mostly stiff crystals without moments, the gap's dE/d ln V was on average 1.0 eV from the measured one and its dE/dP 7 meV per GPa, though a soft crystal's error per GPa can be many times that."}, "notes": ["The remaining notes are on the crystal's structure and ground state.", "The gap in r²SCAN is typically 20 to 30% too narrow, by our tests."], "caution": "Some of these results are doubtful; see the notes after them.", "structure": {"cell": {"a": 5.053, "c": 7.52}, "sites": [["Ge", "4a", 0, 0, 0], ["O", "8d", 0.1487, 0.25, 0.125]], "relaxed_in": "r²SCAN", "starting_structure": "a calculated one from the Open Quantum Materials Database"}, "values": {"gap_slope_with_pressure_meV_per_GPa": 31.8, "gap_slope_with_log_volume_eV": -0.87, "least_direct_gap_slope_with_log_volume_eV": -2.9, "hydrostatic_bulk_modulus_GPa": 27.5}, "measured": ["Measured on GeO2 (rutile type, P42/mnm): bulk modulus 265 GPa (K' fixed at 4, high-pressure X-ray diffraction).", "Measured on GeO2 (rutile, P42/mnm): bulk modulus 265 GPa (single crystal, isothermal, K' assumed 4, diamond anvil cell XRD).", "Measured on GeO2 (rutile type, P42/mnm): bulk modulus 250 GPa."], "ground_state": {"method": "r²SCAN", "program": "dft", "energy_above_hull_meV_per_atom": 73, "band_gap_eV": 4.56, "magnetic_order": "none"}, "notes_on_the_results": {"notes": ["With 2% less and more volume (steps of 0.02 in ln V), and the shape and atoms relaxed, the pressure changes by +0.57 and −0.53 GPa, which is a bulk modulus of 27.5 GPa. Each 1% of volume changes a by 0.44% and c by 0.12%.", "The r²SCAN gap changes by +17 meV when squeezed and by −18 meV when stretched, so dE/d ln V is −0.87 eV and dE/dP is 31.8 meV per GPa.", "The least direct gap changes by +57 meV when squeezed and by −59 meV when stretched, so its dE/d ln V is −2.90 eV and its dE/dP is 105.5 meV per GPa.", "A slope of under 1 eV in the volume is within the method's error, so even its sign is unsure.", "The remaining notes are on the crystal's structure and ground state.", "The crystal lies 73 meV per atom above another structure of this formula, one from the Materials Project in space group P4_2/mnm."]}, "run_times": {"this_property": ["r²SCAN relaxation in a fixed cell, 5 runs (6 atoms, 432 k-points): from 10 s (1 step) to 17 s (4 steps) on 4 vCPUs (AMD EPYC), summing to 66 s.", "r²SCAN single point with band energies, 3 runs (6 atoms, 5×5×5 k-mesh, bands at 42 k-points): 7 to 8 s each on 4 vCPUs (AMD EPYC), summing to 23 s.", "Together these used 5.9 vCPU-minutes."]}}